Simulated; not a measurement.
{"formula": "Bi2SnSe4", "space_group": "Cmcm", "property": "effective masses", "method": {"name": "r²SCAN+rVV10 without spin–orbit coupling or phonons, as the bare bands' conductivity masses, averaged over each edge's carriers at 300 K", "program": "The DFT code and BoltzTraP2 26.3.1", "known_error": "In our tests on two lead chalcogenides, of whose gaps spin–orbit coupling takes much, masses without it were about four times the measured ones or more."}, "notes": ["A carrier's mass is the harmonic mean over directions.", "The distance to the next band is the least at one k-point, among the states within 0.1 eV of the edge.", "Coordinates of k are in the reciprocal axes of the conventional cell.", "The remaining notes are on the crystal's structure and ground state.", "The ground state's two gaps alone don't show whether spin–orbit coupling has inverted the bands.", "Without spin–orbit coupling, the gap in r²SCAN+rVV10 of a compound of Pb, Bi or Po can be far wider than the real one, as it is in PbTe and Bi₂Te₃.", "With spin–orbit coupling a gap in r²SCAN+rVV10 is usually too narrow, unless the bands are inverted, so it needn't be nearer the real one than the gap without."], "caution": "Some of these results are doubtful; see the notes after them.", "structure": {"cell": {"a": 4.135, "b": 13.682, "c": 14.157}, "sites": [["Bi", "8f", 0, 0.3599, 0.0637], ["Sn", "4c", 0, 0.0939, 0.25], ["Se", "4a", 0, 0, 0], ["Se", "4c", 0, 0.457, 0.25], ["Se", "8f", 0, 0.2753, 0.6223]], "relaxed_in": "r²SCAN+rVV10", "starting_structure": "a calculated one from the Alexandria database"}, "values": {"electron_mass_mₑ": 0.18, "electron_masses_by_direction_mₑ": {"along a": 0.097, "along b": 0.18, "along c": 1.6}, "electron_density_of_states_mass_mₑ": 0.35, "effective_density_of_conduction_states_at_300_K_per_cm3": 5.3e+18, "conduction_bottom_at": "zone-boundary point k = (0, 1, 0)", "distance_to_the_next_conduction_band_eV": 0.03, "hole_mass_mₑ": 0.4, "hole_masses_by_direction_mₑ": {"along a": 0.22, "along b": 0.46, "along c": 1.2}, "hole_density_of_states_mass_mₑ": 0.91, "effective_density_of_valence_states_at_300_K_per_cm3": 2.2e+19, "valence_top_at": "near k = (0.17, 0, 0)", "distance_to_the_next_valence_band_eV": 0.08}, "ground_state": {"method": "r²SCAN+rVV10", "program": "dft", "energy_above_hull_meV_per_atom": 41, "magnetic_order": "none"}, "notes_on_the_results": {"notes": ["Spin–orbit coupling, which is left out, takes much of HSE06's gap, so the real masses may be far from these, and even several times lighter.", "Spin–orbit coupling may invert these bands, which would make these masses false.", "The remaining notes are on the crystal's structure and ground state.", "Another structure of this formula, one built by analogy with a form of PbBi₂Se₄, in space group R-3m, lies 30 meV per atom below the crystal."]}, "run_times": {"this_property": ["r²SCAN+rVV10 single point with band energies, 6 runs (14 atoms, 80 k-points): from 12 s (bands at 40 k-points) to 39 s (bands at 320 k-points) on 16 vCPUs (AMD EPYC), summing to 3.0 min.", "r²SCAN+rVV10 single point with band energies (14 atoms, 80 k-points, bands at 2 k-points): 19 s on 4 vCPUs (AMD EPYC).", "BoltzTraP2, band interpolation and Boltzmann transport (14 atoms, 6 bands, 759 irreducible k-points): 24 s on 4 vCPUs (AMD EPYC).", "Together these used 50 vCPU-minutes."]}}